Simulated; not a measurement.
{"formula": "Na3Tl3VCl8", "space_group": "R-3m", "property": "band gap", "method": {"name": "HSE06, without phonons or spin–orbit coupling, but for the values that name the coupling", "program": "dft", "known_error": "In our tests on 44 magnetic insulators of 3d metals, HSE06 missed the measured gap, mostly an edge of absorption, by 0.7 eV on average, and was usually too wide."}, "notes": ["The least direct gap is taken within one spin.", "Excitations within a partly filled d shell can absorb light far below this gap.", "That is with the moments along c, and is only an estimate, since a magnet's band edges may be other states in the two methods.", "Coordinates of k are in the reciprocal axes of the conventional cell.", "The remaining notes are on the crystal's structure and ground state.", "r²SCAN+U+rVV10 can choose the wrong magnetic order, or give one to a crystal that really has none."], "caution": "The crystal's structure or ground state is in some doubt; see the notes after the results.", "values": {"band_gap_eV": 2.53, "gap_type": "indirect", "valence_top_at": "zone-boundary point k = (0.5, 0, 0.5)", "conduction_bottom_at": "Γ", "least_direct_gap_eV": 2.61, "least_direct_gap_at": "Γ", "band_gap_with_spin_orbit_eV": 2.37, "sizes_of_the_largest_moments_within_atomic_spheres_μB": {"V": 2.54}}, "structure": {"cell": {"a": 7.97, "c": 22.142}, "sites": [["Na", "9d", 0.5, 0, 0.5], ["Tl", "9e", 0.5, 0, 0], ["V", "3b", 0, 0, 0.5], ["Cl", "6c", 0, 0, 0.2359], ["Cl", "18h", 0.1521, 0.8479, 0.5643]], "relaxed_in": "r²SCAN+U+rVV10 (U = 1 eV on V)", "starting_structure": "a calculated one from the Alexandria database"}, "ground_state": {"method": "r²SCAN+U+rVV10", "program": "dft", "energy_above_hull_meV_per_atom": 41, "band_gap_eV": 1.83, "band_gap_with_spin_orbit_eV": 1.67, "magnetic_order": "ferromagnetic", "kind_of_order_is_decided_in_this_method": false}, "notes_on_the_results": {"notes": ["Both edges belong to the majority spin.", "The gap with spin–orbit coupling is HSE06's, less the 0.16 eV that the coupling takes from the gap in r²SCAN+U+rVV10 on this structure.", "The remaining notes are on the crystal's structure and ground state.", "The magnetic order is undecided, since the lowest states are too close to rank with confidence. The spins lie 8.0 Å or more apart and hardly couple, so they would be paramagnetic at all but the lowest temperatures."]}, "run_times": {"this_property": ["HSE06 single point with band energies (15 atoms, 25 k-points, bands at 3 k-points, spin-polarised): 22 s on 16 vCPUs (AMD EPYC)."]}}